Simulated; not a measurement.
{"step": "SiClF2* → SiClF* + F*", "face": "CoSi₂(110)", "about": "Part of a network of reactions for the thermal atomic layer deposition of CoSi2 on itself. The slab was cut from the crystal at rev-vdW-DF2's lattice (a = 5.349 Å), and is 7.6 Å thick, with its lowest 60% of atoms held and Co and Si outermost. In rev-vdW-DF2 its surface energy is 16% above that of the lowest face that was tried, (111), at chemical potentials midway between those of the film's equilibria with its two neighbouring solids. In rev-vdW-DF2's tests of this slab with Cl, CO and an adatom, a finer k-mesh than the energies' moved an energy of adsorption by up to 0.03 eV (1.8%), a wider cell (where the site was the same) by 0.02 eV (1.3%), and more held layers by 0.03 eV (1.8%), where the percentages are of those energies' mean size.", "method": "Plane-wave PAW DFT in our DFT code. rev-vdW-DF2 made the structures and vibrations, from starts that learned potentials proposed, and r²SCAN+rVV10, optB88-vdW and RPBE are single points on those structures. optB88-vdW is close kin to rev-vdW-DF2, so their agreement shows little, and RPBE has no dispersion, so it binds large fragments too weakly. A star marks what is adsorbed. Each fragment is alone in its cell on a clean face, where a film that grows is crowded and rough. Energies are electronic, with no zero-point energy unless they say so. The slab is Co30Si60, with its lowest 54 atoms held, in a cell of 1.21 nm² by 25 Å, with a dipole correction. Its k-mesh is 2×2 shifted for structures and 3×3 shifted for energies, which are extrapolated from a Gaussian smearing of 0.2 eV. Each energy had a search for lower electronic states. rev-vdW-DF2's also tested for a magnet, and the other methods have spin only where it found one. Wavenumbers are with the slab held still, so by the reduced mass the stretch of a bond to one of its atoms is too low, by up to about half where that atom is much the lighter. Reactants and products are each at their lowest found, and apart, from runs that aren't among those timed here. Atoms count as bonded within 1.22 times the sum of their covalent radii plus 0.1 Å, and hollows of different stacking aren't told apart.", "search": "The learned potential PET-MAD began 18 scans and 40 guesses with the bonds half made, and refined the lowest, which it also tried at 24 other places. Another learned potential climbed from 32 copies of the lowest tops. DFT tried 4 of the lowest paths, and a lower one may exist. Moves between sites and conformers are taken to be faster than the step. One calculator jumped between all these structures, which is the likely cause of any warning on its trajectory's energy.", "known_errors": ["Against 15 barriers of small molecules on Ru, Rh, Ir and NiAl, derived from measurements (three are those of functionals that match molecular beams, one of them RPBE), the mean absolute error was 0.41 eV (46% of the mean size) in rev-vdW-DF2, 0.50 (55%) in r²SCAN+rVV10, 0.35 (39%) in optB88-vdW and 0.16 (18%) in RPBE. On average rev-vdW-DF2 put the 7 from the gas 0.56 eV (77%) too low, the 5 splittings on the surface 0.29 eV (31%) too low and the 3 recombinations 0.28 eV (22%) too high. In rev-vdW-DF2, 29 differences between them of over 0.2 eV (0.87 on average) were 58% off, and 86% had the right sign. So rev-vdW-DF2 missed our pass mark (0.2 eV and 25%, with differences under 50% off and 85% right in sign). RPBE met it. Trends between faces are barely tested. No measured case had a halogen, a precursor or a large ligand, or was on Mo or a silicide.", "A random 162 steps were searched again on PET-MAD alone, about three times as hard and from another seed. In rev-vdW-DF2 its top was over 0.1 eV lower (about 14% of a typical barrier) in 24, and that much higher in 11. Only 10 of the lower ones were converged saddles that lead to the products, and those were at most 0.5 eV lower.", "As a test of the program alone, VASP made r²SCAN+rVV10 single points on the same structures for 1099 steps of smaller fragments without spin. Its barriers differed from our DFT code's by a mean 0.004 eV (0.6% of their mean size), and by at most 0.03."], "outcome": "The top is a saddle that was converged on DFT's forces, with a negative curvature along its mode. DFT relaxations from its two sides gave the structures before and after it. Those could stop at 0.05 eV/Å, so either may be a shelf and no true minimum.", "top_above_the_reactants_eV": {"rev-vdW-DF2": 0.49, "r²SCAN+rVV10": 0.44, "optB88-vdW": 0.49, "RPBE": 0.5, "range": "0.06 eV, 12% of their mean size (0.05 eV without RPBE)"}, "reaction_energy_eV": {"rev-vdW-DF2": 0.35, "r²SCAN+rVV10": 0.29, "optB88-vdW": 0.35, "RPBE": 0.31, "range": "0.06 eV, 18% of their mean size (0.06 eV without RPBE)", "signs": "agree"}, "rates": {"about": "By transition-state theory, at kT/h over the highest in free energy of the top and the two sides, with no tunnelling, diffusion or count of equivalent paths. Where two fragments meet, a constant is per site, and is to be multiplied by both coverages. The adsorbate's atoms vibrate harmonically on a rigid slab, with imaginary modes and those under 50 cm⁻¹ raised to that, which understates the entropy of what is loosely bound.", "°C": [200, 300, 400], "forward": {"rev-vdW-DF2_zero_point_change_to_the_top_eV": -0.03, "rev-vdW-DF2_prefactor_over_the_top_at_300_°C_per_s": "5.8e+12", "log10_rate_constant_per_s": {"rev-vdW-DF2": [7.8, 8.7, 9.3], "r²SCAN+rVV10": [8.3, 9.1, 9.7], "optB88-vdW": [7.7, 8.6, 9.3], "RPBE": [7.7, 8.6, 9.2], "range": [0.6, 0.5, 0.5], "range_without_RPBE": [0.6, 0.5, 0.4]}}, "backward": {"rev-vdW-DF2_zero_point_change_to_the_top_eV": -0.01, "rev-vdW-DF2_prefactor_over_the_top_at_300_°C_per_s": "2.7e+12", "log10_rate_constant_per_s": {"rev-vdW-DF2": [11.1, 11.3, 11.5], "r²SCAN+rVV10": [10.9, 11.2, 11.4], "optB88-vdW": [10.9, 11.2, 11.4], "RPBE": [10.5, 10.9, 11.1], "range": [0.6, 0.4, 0.4], "range_without_RPBE": [0.2, 0.1, 0.1]}}}, "in_rev-vdW-DF2": {"apart": {"SiClF2*": "Si to 1 Co and 1 Si; Cl to 1 Co", "F*": "F to 1 Si", "SiClF*": "Si to 1 Co and 1 Si"}, "along_the_path": {"before": {"eV_against_the_top_on_the_structures_mesh": -0.46, "parting_Si2–F3_Å": 1.61, "bonded": "Si to 1 Co"}, "top": {"eV_against_the_top_on_the_structures_mesh": 0.0, "parting_Si2–F3_Å": 2.48, "bonded": "Si to 1 Co and 1 Si; F to 1 Si"}, "after": {"eV_against_the_top_on_the_structures_mesh": -0.13, "parting_Si2–F3_Å": 3.9, "bonded": "Si to 1 Co and 1 Si; F to 1 Si"}}, "at_the_top": {"bonds_to_the_slab_Å": {"Si2–Co(s)": [2.13], "Si2–Si(s)": [2.9], "F3–Si(s)": [1.71]}, "own_bonds_Å": {"F1–Si2": 1.6, "Si2–Cl4": 2.06}, "bader_charge_e": -0.6, "bader_charges_e": {"F1": -0.85, "Si2": 1.84, "F3": -0.88, "Cl4": -0.72}, "work_function_eV": {"clean": 5.09, "with_it": 5.26}, "d_band_centre_of_the_bonded_atoms_when_clean_eV": -1.17, "largest_move_of_a_slab_atom_Å": 0.22, "wavenumbers_cm-1": "45i 40 55 84 127 143 190 227 301 493 546 850", "structure_Å": "F1 0.00 0.00 3.21; Si2 0.36 1.13 2.13; F3 2.43 -0.13 1.59; Cl4 1.25 2.57 3.31; Co(s) -0.07 1.13 0.05; Si(s) 1.77 -0.27 0.02"}}, "run_times": ["a search for a fragment's poses with the learned potential PET-MAD (94 atoms): 734 s on 16 vCPUs (AMD EPYC).", "a search for a step's saddles with the learned potential PET-MAD (94 atoms): 535 s on 16 vCPUs (Intel Xeon).", "rev-vdW-DF2 search for a saddle and its ends in our DFT code, with the learned potential PET-MAD choosing the steps, 2 runs (94 atoms): 966 to 1,928 s each on 16 vCPUs (AMD EPYC, Intel Xeon).", "rev-vdW-DF2 relaxation of a slab in our DFT code (90 atoms): 25 s on 16 vCPUs (AMD EPYC).", "rev-vdW-DF2 single point on a slab in our DFT code, with a search for lower electronic states, 3 runs (90 to 94 atoms): 59 to 470 s each on 16 vCPUs (AMD EPYC, Intel Xeon).", "r²SCAN+rVV10 single point on a slab in our DFT code, with a search for lower electronic states, 2 runs (90 to 94 atoms): 132 to 229 s each on 16 vCPUs (AMD EPYC, Intel Xeon).", "optB88-vdW single point on a slab in our DFT code, with a search for lower electronic states, 2 runs (90 to 94 atoms): 154 to 195 s each on 16 vCPUs (Intel Xeon).", "RPBE single point on a slab in our DFT code, with a search for lower electronic states, 2 runs (90 to 94 atoms): 37 to 38 s each on 16 vCPUs (AMD EPYC).", "searches for saddles and their ends with a learned potential, and not DFT (94 atoms): 23 s on one shared H100.", "rev-vdW-DF2 force constants of an adsorbate by finite differences in our DFT code (94 atoms): 365 s on 16 vCPUs (AMD EPYC)."]}